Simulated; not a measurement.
{"step": "CH2N* → HCN* + H*", "face": "IrSi(011)", "about": "Part of a network of reactions for the thermal atomic layer deposition of IrSi on itself. The slab was cut from the crystal at rev-vdW-DF2's lattice (a = 5.556, b = 3.295, c = 6.265 Å), and is 7.4 Å thick, with its lowest 50% of atoms held and Si outermost. In rev-vdW-DF2 it had the lowest surface energy, by only 1 to 3%, of 38 endings of 9 low-index faces that aren't polar, each in its smallest cell, at chemical potentials midway between those of the film's equilibria with its two neighbouring solids. In rev-vdW-DF2's tests of this slab with Cl, CO and an adatom, a finer k-mesh than the energies' moved an energy of adsorption by up to 0.03 eV (1.6%), and more held layers by 0.07 eV (4.1%), where the percentages are of those energies' mean size.", "method": "Plane-wave PAW DFT in our DFT code. rev-vdW-DF2 made the structures and vibrations, from starts that learned potentials proposed, and r²SCAN+rVV10, optB88-vdW and RPBE are single points on those structures. optB88-vdW is close kin to rev-vdW-DF2, so their agreement shows little, and RPBE has no dispersion, so it binds large fragments too weakly. A star marks what is adsorbed. Each fragment is alone in its cell on a clean face, where a film that grows is crowded and rough. Energies are electronic, with no zero-point energy unless they say so. The slab is Ir48Si48, with its lowest 48 atoms held, in a cell of 1.57 nm² by 25 Å, with a dipole correction. Its k-mesh is 2×2 shifted for structures and 2×2 shifted for energies, which are extrapolated from a Gaussian smearing of 0.2 eV. Each energy had a search for lower electronic states. rev-vdW-DF2's also tested for a magnet, and the other methods have spin only where it found one. Wavenumbers are with the slab held still, so by the reduced mass the stretch of a bond to one of its atoms is too low, by up to about half where that atom is much the lighter. Reactants and products are each at their lowest found, and apart, from runs that aren't among those timed here. Atoms count as bonded within 1.22 times the sum of their covalent radii plus 0.1 Å, and hollows of different stacking aren't told apart.", "search": "The learned potential PET-MAD began 18 scans and 40 guesses with the bonds half made, and refined the lowest, which it also tried at 24 other places. Another learned potential climbed from 32 copies of the lowest tops. DFT tried 4 of the lowest paths, and a lower one may exist. Moves between sites and conformers are taken to be faster than the step. One calculator jumped between all these structures, which is the likely cause of any warning on its trajectory's energy.", "known_errors": ["Against 15 barriers of small molecules on Ru, Rh, Ir and NiAl, derived from measurements (three are those of functionals that match molecular beams, one of them RPBE), the mean absolute error was 0.41 eV (46% of the mean size) in rev-vdW-DF2, 0.50 (55%) in r²SCAN+rVV10, 0.35 (39%) in optB88-vdW and 0.16 (18%) in RPBE. On average rev-vdW-DF2 put the 7 from the gas 0.56 eV (77%) too low, the 5 splittings on the surface 0.29 eV (31%) too low and the 3 recombinations 0.28 eV (22%) too high. In rev-vdW-DF2, 29 differences between them of over 0.2 eV (0.87 on average) were 58% off, and 86% had the right sign. So rev-vdW-DF2 missed our pass mark (0.2 eV and 25%, with differences under 50% off and 85% right in sign). RPBE met it. Trends between faces are barely tested. No measured case had a halogen, a precursor or a large ligand, or was on Mo or a silicide.", "A random 162 steps were searched again on PET-MAD alone, about three times as hard and from another seed. In rev-vdW-DF2 its top was over 0.1 eV lower (about 14% of a typical barrier) in 24, and that much higher in 11. Only 10 of the lower ones were converged saddles that lead to the products, and those were at most 0.5 eV lower.", "As a test of the program alone, VASP made r²SCAN+rVV10 single points on the same structures for 1099 steps of smaller fragments without spin. Its barriers differed from our DFT code's by a mean 0.004 eV (0.6% of their mean size), and by at most 0.03."], "outcome": "The top is a saddle that was converged on DFT's forces, with a negative curvature along its mode. DFT relaxations from its two sides gave the structures before and after it. Those could stop at 0.05 eV/Å, so either may be a shelf and no true minimum.", "top_above_the_reactants_eV": {"rev-vdW-DF2": 1.07, "r²SCAN+rVV10": 1.12, "optB88-vdW": 1.23, "RPBE": 1.43, "range": "0.36 eV, 30% of their mean size (0.16 eV without RPBE)"}, "reaction_energy_eV": {"rev-vdW-DF2": 0.03, "r²SCAN+rVV10": -0.18, "optB88-vdW": 0.24, "RPBE": 0.29, "range": "0.47 eV, 254% of their mean size (0.42 eV without RPBE)", "signs": "differ"}, "rates": {"about": "By transition-state theory, at kT/h over the highest in free energy of the top and the two sides, with no tunnelling, diffusion or count of equivalent paths. Where two fragments meet, a constant is per site, and is to be multiplied by both coverages. The adsorbate's atoms vibrate harmonically on a rigid slab, with imaginary modes and those under 50 cm⁻¹ raised to that, which understates the entropy of what is loosely bound.", "°C": [200, 300, 400], "forward": {"rev-vdW-DF2_zero_point_change_to_the_top_eV": -0.14, "rev-vdW-DF2_prefactor_over_the_top_at_300_°C_per_s": "3.1e+11", "log10_rate_constant_per_s": {"rev-vdW-DF2": [1.6, 3.3, 4.5], "r²SCAN+rVV10": [1.0, 2.9, 4.1], "optB88-vdW": [-0.1, 1.9, 3.3], "RPBE": [-2.3, 0.1, 1.8], "range": [3.9, 3.2, 2.7], "range_without_RPBE": [1.7, 1.4, 1.2]}}, "backward": {"rev-vdW-DF2_zero_point_change_to_the_top_eV": -0.05, "rev-vdW-DF2_prefactor_over_the_top_at_300_°C_per_s": "3.5e+12", "log10_rate_constant_per_s": {"rev-vdW-DF2": [2.0, 3.8, 5.1], "r²SCAN+rVV10": [-0.8, 1.5, 3.2], "optB88-vdW": [2.4, 4.2, 5.5], "RPBE": [0.9, 2.9, 4.4], "range": [3.2, 2.7, 2.3], "range_without_RPBE": [3.2, 2.7, 2.3]}}}, "in_rev-vdW-DF2": {"apart": {"CH2N*": "N to 1 Si", "HCN*": "C to 1 Ir and 1 Si; N to 1 Si", "H*": "H to 1 Ir"}, "along_the_path": {"before": {"eV_against_the_top_on_the_structures_mesh": -0.65, "parting_C1–H3_Å": 1.1, "bonded": "C to 1 Ir; N to 1 Ir and 1 Si"}, "top": {"eV_against_the_top_on_the_structures_mesh": 0.0, "parting_C1–H3_Å": 1.55, "bonded": "C to 1 Ir; H to 1 Ir; N to 1 Ir and 1 Si"}, "after": {"eV_against_the_top_on_the_structures_mesh": -0.77, "parting_C1–H3_Å": 2.96, "bonded": "C to 1 Ir; H to 2 Ir; N to 1 Ir and 1 Si"}}, "at_the_top": {"bonds_to_the_slab_Å": {"C1–Ir(s)": [2.1], "H3–Ir(s)": [1.74], "N4–Si(s)": [1.81], "N4–Ir(s)": [2.09]}, "own_bonds_Å": {"C1–H2": 1.1, "C1–N4": 1.35}, "bader_charge_e": -0.98, "bader_charges_e": {"C1": 0.36, "H2": 0.09, "H3": -0.05, "N4": -1.37}, "work_function_eV": {"clean": 4.95, "with_it": 4.8}, "d_band_centre_of_the_bonded_atoms_when_clean_eV": -2.12, "largest_move_of_a_slab_atom_Å": 0.37, "wavenumbers_cm-1": "821i 251 388 414 452 549 678 857 1122 1191 1494 2997", "structure_Å": "C1 0.00 0.00 1.12; H2 0.39 -0.19 2.13; H3 1.00 1.15 0.85; N4 -1.22 0.56 1.02; Ir(s) 0.59 -1.23 -0.47; Ir(s) 2.17 1.29 -0.42; Ir(s) -1.97 -0.33 -0.71; Si(s) -1.74 2.06 0.14"}}, "run_times": ["a search for a fragment's poses with the learned potential PET-MAD (100 atoms): 205 s on 16 vCPUs (AMD EPYC).", "a search for a step's saddles with the learned potential PET-MAD (100 atoms): 1,495 s on 16 vCPUs (Intel Xeon).", "rev-vdW-DF2 search for a saddle and its ends in our DFT code, with the learned potential PET-MAD choosing the steps, 2 runs (100 atoms): 1,435 to 2,367 s each on 16 vCPUs (AMD EPYC, Intel Xeon).", "rev-vdW-DF2 relaxation of a slab in our DFT code (96 atoms): 55 s on 16 vCPUs (AMD EPYC).", "rev-vdW-DF2 single point on a slab in our DFT code, with a search for lower electronic states, 3 runs (96 to 100 atoms): 29 to 334 s each on 16 vCPUs (AMD EPYC, Intel Xeon).", "r²SCAN+rVV10 single point on a slab in our DFT code, with a search for lower electronic states, 2 runs (96 to 100 atoms): 116 to 642 s each on 16 vCPUs (AMD EPYC, Intel Xeon).", "optB88-vdW single point on a slab in our DFT code, with a search for lower electronic states, 2 runs (96 to 100 atoms): 31 to 54 s each on 16 vCPUs (AMD EPYC).", "RPBE single point on a slab in our DFT code, with a search for lower electronic states, 2 runs (96 to 100 atoms): 21 to 71 s each on 16 vCPUs (AMD EPYC, Intel Xeon).", "searches for saddles and their ends with a learned potential, and not DFT (100 atoms): 26 s on one shared H100.", "rev-vdW-DF2 force constants of an adsorbate by finite differences in our DFT code (100 atoms): 697 s on 16 vCPUs (Intel Xeon)."]}